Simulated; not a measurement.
{"formula": "AlV4S8", "space_group": "F-43m", "property": "effective masses", "method": {"name": "HSE06 without spin–orbit coupling or phonons, as the bare bands' conductivity masses, averaged over each edge's carriers at 300 K", "program": "dft"}, "notes": ["HSE06 can open a false gap in a magnetic chalcogenide, pnictide or intermetallic compound of V, Cr, Fe, Co or Ni that is really a metal, or make a real gap far too wide: in one of our tests three times the measured one.", "The remaining notes are on the crystal's structure and ground state.", "Without a U, r²SCAN can turn an insulating sulfide or selenide with moments into a metal, as r²SCAN did GaV₄S₈ in our tests, though most such metals had no gap in HSE06 either.", "r²SCAN can give a metal moments that are too large, or that the real one lacks, and can choose the wrong order."], "caution": "Some of these results are doubtful; see the notes after them.", "structure": {"cell": {"a": 9.699}, "sites": [["Al", "4a", 0, 0, 0], ["V", "16e", 0.3939, 0.3939, 0.3939], ["S", "16e", 0.1346, 0.1346, 0.1346], ["S", "16e", 0.6285, 0.6285, 0.6285]], "relaxed_in": "r²SCAN", "starting_structure": "a calculated one from the Materials Project"}, "values": {"electron_mass_mₑ": 0.67, "electron_density_of_states_mass_mₑ": 0.66, "effective_density_of_conduction_states_at_300_K_per_cm3": 1.3e+19, "hole_mass_mₑ": 1.5, "hole_density_of_states_mass_mₑ": 2.9, "effective_density_of_valence_states_at_300_K_per_cm3": 1.2e+20}, "ground_state": {"method": "r²SCAN", "program": "dft", "energy_above_hull_meV_per_atom": 0, "magnetic_order": "ferromagnetic"}, "notes_on_the_results": {"notes": ["Electrons at 300 K, from the DFT code's levels in HSE06, without spin–orbit coupling, which isn't set up here for magnets. The sums are on a k-mesh of 6,912 points, which is filled where there are carriers. HSE06's levels were found at 29 distinct points, and give a gap of 0.24 eV. The electrons lie in one valley at Γ.", "Over all their valleys, the conductivity mass is 0.67 mₑ in all directions. The density-of-states mass is 0.66 mₑ, and so the complexity factor is 1.0, which is that mass over the conductivity mass's harmonic mean in all three directions, both unrounded, to the power 3/2. Somewhere among the calculated states within 0.1 eV of the edge, the band meets the next of its spin.", "The electrons' edge is of the minority spin. The density-of-states mass is that of one band with both spins which would hold as many carriers. The masses are averaged over any magnetic domains, with the moments held in their order, which a real crystal may have lost at 300 K.", "Holes at 300 K, from the DFT code's levels in HSE06, without spin–orbit coupling, which isn't set up here for magnets. The sums are on a k-mesh of 2,048 points, which is filled where there are carriers. HSE06's levels were found at 54 distinct points, and give a gap of 0.24 eV. The holes lie in six valleys at W.", "Over all their valleys, the conductivity mass is 1.50 mₑ in all directions. The density-of-states mass is 2.90 mₑ, and so the complexity factor is 2.7, which is that mass over the conductivity mass's harmonic mean in all three directions, both unrounded, to the power 3/2. Among the calculated states within 0.1 eV of the edge, the next band of its spin lies at least 2.23 eV lower at the same wavevector.", "The holes' edge is of the minority spin. The density-of-states mass is that of one band with both spins which would hold as many carriers. The masses are averaged over any magnetic domains, with the moments held in their order, which a real crystal may have lost at 300 K.", "The remaining notes are on the crystal's structure and ground state.", "The V ions lie on a symmetry axis and, by a rough count from the net moment, may have their d level partly filled, and no run started from a Jahn–Teller distortion that alternates from ion to ion. So r²SCAN could have missed a gap that needs such a distortion, or an order of the orbitals or charges."], "on_the_method": {"known_error": "We have no test on magnets or on so narrow a gap, and in our tests on 15 crystals without moments and with gaps over 1 eV, HSE06's electron masses were typically 10% from the measured ones, while holes' are less sure."}}, "run_times": {"this_property": ["HSE06 single point with band energies, 17 runs (13 atoms, 4×4×4 k-mesh, spin-polarised): from 53 s (bands at 1 k-point) to 3.6 min (bands at 9 k-points) on 16 vCPUs, summing to 37 min.", "PBEsol+U single point, 6 runs (13 atoms, 16 k-points, spin-polarised): 4 to 21 s each on 4 vCPUs, summing to 73 s.", "PBEsol+U search for the lowest filling of the orbitals (13 atoms, 16 k-points, spin-polarised, light settings): 28 s on 4 vCPUs (AMD EPYC).", "HSE06 single point (13 atoms, 4×4×4 k-mesh, spin-polarised): 34 s on 16 vCPUs (AMD EPYC).", "Together these used 10 vCPU-hours."]}}